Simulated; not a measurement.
{"property": "capture of carriers at a defect's level", "host": "monoclinic ZrO₂", "formula": "ZrO2", "space_group": "P2_1/c", "defect": "Re on a site of Zr", "symbol": "Re_Zr", "level": "(+3/+2)", "series": ["Capture at the levels of Re_Zr in monoclinic ZrO₂", "Capture at the (+3/+2) level of Re_Zr in monoclinic ZrO₂, alone and with a neighbouring defect", "Capture at the (+3/+2) level of defects on a site of Zr in monoclinic ZrO₂", "Capture at the (+3/+2) level of Re on a cation's site, in several hosts"], "method": "Every value is calculated by DFT, and not measured, in our plane-wave PAW DFT code. Each is under its method's name: the screened hybrid HSE06; DD-r²SCAN, which is r²SCAN with a share of 1/ε∞ = 0.206 of unscreened exact exchange; the middle-range hybrid HISS; or plain r²SCAN, whose gap is too narrow. The cell has 144 sites, on r²SCAN's lattice, with one mean-value k-point and smooth cutoffs centred on 510 eV (HSE06 and HISS) and 540 eV (DD-r²SCAN and r²SCAN). Each charge's start came from a search of many sites, shapes and spins in r²SCAN and HSE06. HSE06 relaxed those starts. To find two states that a downhill path joins, one charge's structure is then given the other charge and relaxed. Each method relaxed both states at those spins, and followed each along the line through the minima, with closed shells kept unpolarised. Lower electronic states were searched for at both minima's structures, and not at the other points. The points take a looser SCF tolerance than the default, which moved a test's energy by under 0.2 meV. Where the carrier leaves its orbital on the defect, the difference of the two curves is extended as a straight line. Levels have Kumagai and Oba's correction (Phys. Rev. B 89, 195205), and count from that method's own band edges. The ions beyond the cell are added, as a second vibration that a point charge displaces, to the relaxation energies, Huang–Rhys factors, light, barriers and cross-sections. Cross-sections follow Alkauskas, Yan and Van de Walle (Phys. Rev. B 90, 075202), on each method's anharmonic curves. All take HSE06's electron–phonon coupling with the bands within 26 meV of the edge, uncorrected for the cell's charge, and a point charge's Sommerfeld factor at HSE06's harmonic mean mass. That analysis is by our own code. There is no spin–orbit coupling, dispersion term, vibrational entropy or narrowing of the gap by vibrations.", "lab_check": {"result": "This kind missed most of the marks that were set before it was compared with measurements. Only its levels passed. The figures are HSE06's, mostly for Si, Ge and GaN, and no gate oxide or silicon nitride was checked.", "levels": "Passed in HSE06 and DD-r²SCAN, and missed in the other two. 55 of 57 were found, and missed by 0.13 eV on average (10% of the gap), and by up to 0.67. DD-r²SCAN's missed by 0.13, HISS's by 0.18 and r²SCAN's by 0.28. Differences within a host missed by 0.14 eV, which is 90% of their mean size, though those over 0.2 eV had the right sign in 93% of pairs. The only three in oxides (Ga₂O₃ and ZnO) were all about 0.4 eV too shallow (34 to 71% of their depth). HSE06's gaps of GaN and AlN are 8% too narrow, and the other hybrids' 5 to 16% too wide. Oxides' gaps may be further off.", "relaxation_energies": "Missed. 20 were too large by 0.17 eV on average (53% of the measured mean), as an offset and not a factor, and the other hybrids' were larger still. In GaN about 0.07 eV of that comes from how the measured ones are defined. Changes within a host were good to 28%, and those over 0.1 eV had the right sign in 96% of pairs. Ten phonon energies were 37% too low, largely as they leave out the ions beyond the cell.", "light": "Missed. All 16 energies were too low, by 0.45 eV on average (17%; DD-r²SCAN's missed by 12% and HISS's by 11%) and by up to 1.3 in ZnO, though changes over 0.2 eV within a host all had the right sign. Ten widths in GaN were within 11% on average, but their order was unreliable.", "cross_sections": "Missed badly. 30 of 44 got a value. The 16 that release under three times their relaxation energy were off by a median factor of 10, and by up to 10⁵. The other 14 were off by a median factor of about 6,000, and by up to 10¹⁰ or more, nearly all too low, as were all 7 at attractive centres.", "barriers": "Missed. The cross-sections' own had a value for only 11, which missed by 0.02 eV on average, or as much as their size. Of the 16 classical barriers on the curves, 8 were under 0.1 eV, and the rest were 0.12 to 2.3 eV. So a high barrier or a small cross-section here doesn't show that the real capture is slow."}, "known_error": "A random sample, of 69 levels of 25 defects, was repeated in HSE06 in a cell about twice as large, at one k-point. In gaps over 2 eV the levels moved by 0.3% of the gap on average, the relaxation energies by 1.5% of their mean and the barriers by 5% of theirs. In narrower gaps those were 1.3%, 7% and 27%, the last mostly in a few cases. Cross-sections typically moved under twofold, but at worst by over 10⁵ (in Ge). By the later, fuller set of those repeats, about one in nine distances between the minima, and one in seven Huang–Rhys factors, moved by 10% or more. Searching 26 crossings in all coordinates changed their barriers by about 20% of their mean, and lowered 5 by over 0.1 eV. In a small cell, VASP's HSE06 repeated 172 sums of the two relaxation energies to 0.3% of their mean in the wider gaps, and to 0.5% in the narrower. In one more it ended in another electronic state, and was 55% higher. A barrier that rests on an extended curve is rough. Searching 47 defects again, with three times the random moves, found a state that was over 0.1 eV lower at 5 of their 154 stable charges (3%), all in oxides.", "definitions": "Q is the mass-weighted distance along the straight line from the higher charge's minimum (x = 0) to the lower's (x = 1). A charge's relaxation energy is its energy at the other's structure above its own minimum. Its phonon energy is from the cell's curvature along Q about that minimum, and its Huang–Rhys factor counts the phonons in its relaxation. A barrier on the curves is the least classical energy at which the two states meet, with the carrier at its band's edge. Tunnelling or a crossing off the line can make a real activation energy far lower, and a repulsive centre's field adds to it. Marcus's is (released − λ)²/4λ, for the mean relaxation energy λ, where the two are within twofold. A capture is inverted if it releases more than the final charge's relaxation energy. Light's energies are vertical ones, between the level and that band's edge. They're given where they lie in the gap and both charges keep the carrier on the defect, and don't show that it glows. A width is at half height, for a Gaussian. It takes one vibration along the line for all those in the cell, and so is narrower than they would give wherever soft and stiff ones both take part. A cross-section is for direct capture by many phonons alone, into one final structure, and is the coefficient over √(3kT/m), with the density-of-states mass. It leaves out capture through excited or hydrogen-like states, other vibrations, Auger capture and light, so a real one can be far larger. The carrier is taken to be in its band, though many oxides trap holes by themselves. A host's atom between the sites, with an empty site beside it, has sometimes just swung aside by about 1 Å, with its bonds whole. A small v is a vacancy.", "notes_with_values_in_HSE06_unless_they_name_another_method": ["In this host HSE06 traps a hole with no defect, about 0.18 eV from its band's edge. So a defect binds one only by as much as its level is deeper than that."], "band_gap_eV": {"HSE06": 5.29, "DD-r²SCAN": 6.01, "HISS": 6.14, "r²SCAN": 4.15}, "level_above_valence_band_eV": {"HSE06": 1.45, "DD-r²SCAN": 1.68, "HISS": 1.65, "r²SCAN": 0.94}, "distance_between_the_minima_u½Å": {"HSE06": 1.74, "DD-r²SCAN": 1.71, "HISS": 1.75, "r²SCAN": 1.53}, "longest_move_of_an_atom_Å": {"HSE06": 0.15, "DD-r²SCAN": 0.14, "HISS": 0.15, "r²SCAN": 0.12}, "part_of_each_relaxation_energy_from_ions_beyond_the_cell_eV": 0.27, "states": [{"charge": 3, "net_spin_μB": 0, "structure_in_HSE06": "One Re lies on a 7-fold site of Zr, with 7 O at 1.79 to 2.23 Å.", "relaxation_energy_eV": {"HSE06": 0.87, "DD-r²SCAN": 0.89, "HISS": 0.95, "r²SCAN": 0.74}, "phonon_energy_meV": {"HSE06": 43, "DD-r²SCAN": 44, "HISS": 45, "r²SCAN": 43}, "Huang_Rhys_factor": {"HSE06": 17.0, "DD-r²SCAN": 17.0, "HISS": 18.0, "r²SCAN": 14.0}}, {"charge": 2, "net_spin_μB": 1, "structure_in_HSE06": "One Re lies on a 7-fold site of Zr, with 7 O at 1.84 to 2.23 Å.", "relaxation_energy_eV": {"HSE06": 0.94, "DD-r²SCAN": 0.96, "HISS": 1.03, "r²SCAN": 0.81}, "phonon_energy_meV": {"HSE06": 42, "DD-r²SCAN": 44, "HISS": 45, "r²SCAN": 43}, "Huang_Rhys_factor": {"HSE06": 19.0, "DD-r²SCAN": 19.0, "HISS": 20.0, "r²SCAN": 16.0}}], "electron_capture": {"reaction": "Re_Zr(+3) + e⁻ → Re_Zr(+2)", "centre": "attractive", "energy_released_eV": {"HSE06": 3.84, "DD-r²SCAN": 4.33, "HISS": 4.49, "r²SCAN": 3.22}, "barrier_rests_on_an_extended_curve_in": "HSE06, DD-r²SCAN, HISS and r²SCAN", "barrier_on_the_curves_eV": {"DD-r²SCAN": "over 2.5", "HISS": "over 2.5"}, "Marcus's_barrier_eV": {"HSE06": 2.39, "DD-r²SCAN": "over 2.5", "HISS": "over 2.5", "r²SCAN": 1.91}, "emitted_light_eV": {"HSE06": 2.9, "DD-r²SCAN": 3.37, "HISS": 3.46, "r²SCAN": 2.4}, "its_width_at_0_K_eV": {"HSE06": 0.55, "DD-r²SCAN": 0.56, "HISS": 0.58, "r²SCAN": 0.52}, "absorbed_light_that_frees_the_carrier_eV": {"HSE06": 4.71, "DD-r²SCAN": 5.21, "HISS": 5.44, "r²SCAN": 3.96}, "doubts_on_the_cross_section": "In HSE06 the capture releases over three times its relaxation energy, where one vibration gives far too little, and other routes usually take over. An attractive centre often captures much faster through its hydrogen-like states.", "direct_multiphonon_cross_section_at_300_K_cm²": {"HSE06": "under 1e-24", "DD-r²SCAN": "under 1e-24", "HISS": "under 1e-24", "r²SCAN": "under 1e-24"}, "in_HSE06": {"coupling_eV_per_u½Å": 0.0023, "coupling_taken_at": "Re_Zr(+2)", "Sommerfeld_factor_at_300_K": 29.0}}, "hole_capture": {"reaction": "Re_Zr(+2) + h⁺ → Re_Zr(+3)", "centre": "repulsive", "energy_released_eV": {"HSE06": 1.45, "DD-r²SCAN": 1.68, "HISS": 1.65, "r²SCAN": 0.94}, "barrier_on_the_curves_eV": {"r²SCAN": 0.01}, "Marcus's_barrier_eV": {"HSE06": 0.08, "DD-r²SCAN": 0.16, "HISS": 0.11, "r²SCAN": 0.01}, "emitted_light_eV": {"HSE06": 0.58, "DD-r²SCAN": 0.8, "HISS": 0.7, "r²SCAN": 0.19}, "its_width_at_0_K_eV": {"DD-r²SCAN": 0.51, "HISS": 0.53}, "absorbed_light_that_frees_the_carrier_eV": {"HSE06": 2.39, "DD-r²SCAN": 2.64, "HISS": 2.68, "r²SCAN": 1.75}, "doubts_on_the_cross_section": "A point charge overstates the repulsion of so heavy or weakly screened a carrier.", "direct_multiphonon_cross_section_at_300_K_cm²": {"HSE06": 4.6e-23, "DD-r²SCAN": 7e-24, "HISS": 2.3e-23, "r²SCAN": 3.2e-22}, "its_range_among_the_hybrids_in_decades": 0.8, "in_HSE06": {"coupling_eV_per_u½Å": 0.0011, "coupling_taken_at": "Re_Zr(+3)", "Sommerfeld_factor_at_300_K": 2.9e-05, "coefficient_at_300_K_cm³_per_s": 3e-16, "cross_section_cm²": {"150 K": 1.3e-24, "450 K": 3e-22}, "its_activation_energy_near_300_K_eV": 0.13}}, "agreement_between_methods": {"the_level_lies": {"in the gap's lower half": "HSE06, DD-r²SCAN, HISS and r²SCAN"}, "the_lower_barrier_on_the_curves_is": {"the hole's": "HSE06, DD-r²SCAN, HISS and r²SCAN"}, "the_electron's_capture_is": {"inverted": "HSE06, DD-r²SCAN, HISS and r²SCAN"}, "the_hole's_capture_is": {"inverted": "HSE06, DD-r²SCAN, HISS and r²SCAN"}, "range_of_λ_among_the_hybrids_as_percent_of_its_mean": 10}, "atoms_in_HSE06": {"orbital_that_takes_the_carrier": "By Löwdin's projections at x = 0.5 and one k-point, which can make like atoms differ, it has 57% on Re1 (mostly d), 8% on O2 (mostly p), 7% on O3 (mostly p) and 7% on O1 (mostly p), and 1% on the half of the atoms that is furthest from the defect.", "bonds_and_near_distances_that_change_most_Å_from_+3_to_+2": ["O3–Zr4 2.589 → 2.407", "O3–Re1 1.864 → 2.008", "Zr3–O2 2.353 → 2.234", "Zr1–O4 2.451 → 2.347", "Zr2–O1 2.356 → 2.265", "O4–Re1 1.904 → 1.978"], "columns": "atom | place at x = 0, in Å from the defect's middle | move to x = 1, in Å | moments at x = 0 and 1, in μB | Bader charges likewise", "nearest_atoms": ["Re1 | 0.00 0.00 0.00 | 0.01 -0.01 0.01 | 0.00 0.75 | 3.17 2.92", "O1 | 1.08 -1.29 -0.62 | 0.01 -0.05 -0.04 | 0.00 0.03 | -1.06 -1.13", "O2 | 1.46 1.06 0.27 | 0.03 0.07 -0.01 | 0.00 0.04 | -1.08 -1.17", "O3 | -0.61 1.31 -1.18 | 0.02 0.11 -0.09 | 0.00 0.04 | -1.16 -1.26", "O4 | -1.44 -0.95 0.81 | -0.02 -0.05 0.07 | 0.00 0.02 | -1.19 -1.25", "O5 | 0.66 -0.56 1.80 | 0.05 -0.03 -0.03 | 0.00 0.02 | -1.21 -1.22", "O6 | -1.06 -0.99 -1.62 | -0.01 0.04 0.04 | 0.00 0.00 | -1.29 -1.29", "O7 | -1.06 1.53 1.23 | -0.01 0.00 -0.02 | 0.00 0.01 | -1.32 -1.33", "Zr1 | -0.43 -2.18 2.68 | -0.01 0.02 -0.03 | 0.00 0.01 | 2.75 2.75", "Zr2 | 0.40 -2.17 -2.70 | 0.01 0.02 0.03 | 0.00 0.01 | 2.74 2.74", "Zr3 | 2.95 2.72 -0.49 | -0.04 -0.03 0.02 | 0.00 0.01 | 2.75 2.75", "Zr4 | 0.48 3.14 -2.65 | -0.03 -0.03 0.02 | 0.00 0.01 | 2.72 2.73"]}, "curves_in_HSE06": {"columns": "x | Q in u½Å | the cell's energy in eV above its own minimum, of Re_Zr(+3) | of Re_Zr(+2). Brackets mark a point that the curve leaves out, as one charge's electrons are changing their state there or before it, and a dash one that wasn't obtained.", "points": ["-1.78 | -3.09 | 2.633 | (5.812)", "-1.35 | -2.35 | 1.427 | 4.048", "-0.92 | -1.60 | 0.623 | 2.615", "-0.47 | -0.82 | 0.154 | 1.486", "0.00 | 0.00 | 0.000 | 0.668", "0.25 | 0.43 | 0.040 | 0.371", "0.50 | 0.87 | 0.156 | 0.163", "0.75 | 1.30 | 0.343 | 0.040", "1.46 | 2.54 | 1.239 | 0.138", "1.97 | 3.42 | 2.182 | 0.601", "2.47 | 4.30 | 3.379 | 1.407", "2.99 | 5.20 | (4.825) | 2.615"]}, "host_crystal": {"primitive_cell_Å": ["5.1534 0.0000 -0.0098", "0.0000 5.2249 0.0000", "-0.8617 0.0000 5.2606"], "supercell_matrix": [[-1, -2, -1], [1, -2, 1], [-2, 1, 1]], "nearest_image_Å": 12.5, "means_over_directions_in_r²SCAN": {"optical_permittivity": 4.86, "static_permittivity": 20.1, "mean_longitudinal_optical_phonon_meV": 87}, "masses_of_one_band_and_valley_in_HSE06": {"electron": {"density_of_states": 3.1, "harmonic_mean": 1.4}, "hole": {"density_of_states": 3.3, "harmonic_mean": 2.6}}}, "run_times": ["HSE06 relaxation and search for lower electronic states in our DFT code, 3 runs (144 atoms): 25 to 34 s each on one H100.", "HSE06 in our DFT code: both charges' relaxations, the points of both curves, and the searches for lower electronic states (144 atoms): 204 s on one H100.", "HSE06 relaxation of the perfect supercell, and band edges in the primitive cell, in our DFT code (144 atoms): 16 s on one H200.", "HSE06 electron–phonon couplings with the band edges in our DFT code (144 atoms): 130 s on one H100.", "DD-r²SCAN in our DFT code: both charges' relaxations, the points of both curves, and the searches for lower electronic states (144 atoms): 243 s on one H100.", "DD-r²SCAN relaxation of the perfect supercell, and band edges in the primitive cell, in our DFT code (144 atoms): 24 s on one H200.", "HISS in our DFT code: both charges' relaxations, the points of both curves, and the searches for lower electronic states (144 atoms): 256 s on one H100.", "HISS relaxation of the perfect supercell, and band edges in the primitive cell, in our DFT code (144 atoms): 33 s on one H200.", "r²SCAN in our DFT code: both charges' relaxations, the points of both curves, and the searches for lower electronic states (144 atoms): 1,085 s on 32 vCPUs (Intel Xeon).", "r²SCAN relaxation of the perfect supercell, and band edges in the primitive cell, in our DFT code (144 atoms): 12 s on 32 vCPUs (AMD EPYC)."]}